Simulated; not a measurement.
{"property": "formation energy and charge levels of a defect in a 2D semiconductor or insulator", "host": "monolayer InSe (GaSe type)", "formula": "InSe", "defect": "As on a site of In beside O on a site of Se", "symbol": "As_In–O_Se", "series": ["Atoms on a site of In, beside O on a site of Se, in monolayer InSe, with what is put in changing", "Monolayers with As on the site of a cation beside O on the site of an anion, with the host changing"], "method": "Plane-wave PAW DFT in our DFT code, on a free-standing monolayer that repeats only in its plane, with no symmetry and no vibrations. r²SCAN+rVV10 made 75 rough relaxations in a cell of 36 sites at one k-point, from different sites, remade bonds, random moves and net spins, and from the lowest neutral shapes among 120 relaxations in a learned potential. The search had no starts from the learned potential PET-MAD. In 3,051 other cases its starts gave a neutral form over 0.1 eV (4% of a typical gap) below the other first starts' in 1.0%, and such a form of another defect in 2.4%. That test covered only neutral states. r²SCAN+rVV10 relaxed the lowest few at each charge in the main cell of 144 sites at Γ, and HSE06, which has no dispersion here, relaxed the lowest few of those, and each charge's shape at the next. r²SCAN+rVV10 also tried HSE06's lowest. rev-vdW-DF2 relaxed only r²SCAN+rVV10's lowest, or failing that HSE06's. Each of these three functionals has its own lattice, which is held. Forces were brought under 0.025 eV/Å. The charges from −2 to +2 were tried. The screened hybrid is a single point on HSE06's structure. It is r²SCAN with a share of exact exchange that follows the sheet's calculated screening, from 14% at short range to 100% at long range. Spin–orbit coupling is only in the values that name it, which are single points with any moment along the normal. Each listed charge's lowest state in the main cell was tested by our DFT code's search for lower electronic states. A charged cell is corrected to a lone defect by our own form of the dielectric-slab correction (after Komsa and others, Phys. Rev. X 4, 031044), with r²SCAN+rVV10's static polarisabilities and the far atoms' potentials.", "lab_check_and_known_error": "This kind missed its lab check for levels, sites and ionisation energies, and passed it for the type of doping. The levels were measured by tunnelling in Mo and W dichalcogenides on substrates, while these sheets are free, and are themselves uncertain by 0.1 to 0.35 eV. With spin–orbit shifts added, HSE06's one-electron levels missed 21 measured depths by 0.30 eV on average (14% of the gap, against a mark of 10%), mostly by being shallower, and ordered 87% of clearly different pairs rightly. Its charge transition levels missed 12 by 0.29 eV (15%), the screened hybrid's by 0.27 (14%), and both ordered only 55% rightly. HSE06 had the measured type of doping in 24 of 26 cases, and the site, shape or spin in 10 of 14, some of them measured on thicker crystals, and two hosts' ionisation energies missed by 3% on average. Before doubtful measurements were set aside those were 25 of 29, 10 of 15 and, for three hosts, 6%. No formation energy was checked against a measurement. In r²SCAN+rVV10, and mostly in Mo and W dichalcogenides, a cell about twice as large moved formation energies and levels by 0.02 eV on average (under 1% of the mean energy or gap), though a shallow carrier's can move by 0.2. In that functional VASP repeated 49 formation energies to 0.02 eV on average (0.7% of their mean size), and 99 levels to under 0.01 eV (0.3% of the gap). In 59 cases from across this kind, a search with three times the starts found an HSE06 state that was over 0.1 eV lower (4% of a typical gap) at 10 of 195 charges, by up to 0.85 eV, though at none in a Mo or W dichalcogenide.", "definitions": "A defect counts as named while its guests stay near their sites and no other atom leaves its own by most of a bond. Other defects of the same atoms, such as swaps, weren't searched in full. Charge transition levels are thermodynamic, between the lowest shapes and spins found at each charge, and include the weakly screened energy of charging a sheet in vacuum. Of the band gaps, only the screened hybrid's and G₀W₀'s have that energy too, so a level just beyond another method's edge (a negative depth) can be inside a free sheet's gap. The screened hybrid's depths can be a few tenths of an eV too large, as its gap is mostly wider than G₀W₀'s and lacks spin–orbit coupling. A substrate or a dielectric would narrow the gap, and make donors and acceptors shallower. A carrier spreads over the cell if its mean weight on the outer half of the atoms is over 60% of that on all. A charge that is only such a carrier isn't counted, and a method that doesn't hold a charge has no value for its levels. A defect that is positive at mid-gap acts as a donor, and one that is negative as an acceptor, while a neutral one may still be a deep trap. There two charges are given where a level lies within 0.1 eV, and a neutral defect's spread carrier counts as given up. The screening length is 2π times the in-plane polarisability. One-electron levels are Kohn–Sham eigenvalues above that method's valence band, aligned by the far atoms with no charge correction. They're among the ten bands on either side of the last filled one, less those that spread over the cell. Without spin or spin–orbit coupling each holds two electrons. HSE06's solid reservoirs have r²SCAN+rVV10's cells, which are scaled to its own minimum unless they hold layers, chains or molecules. In a limit that is rich in one of the host's elements, the monolayer sets the other's, and no further compound is considered. A method in which the monolayer is unstable against its elements has no such limits. Heights count from the bent sheet, and nearest atoms are in Å from the defect's middle, with z along the normal. Moments are Hirshfeld's. A small v is a vacancy.", "notes": [], "host_values": {"lattice_constants_Å": {"HSE06": [4.039], "r²SCAN+rVV10": [4.007], "rev-vdW-DF2": [4.049]}, "bonds_in_HSE06_Å": {"In–Se": [2.65], "In–In": [2.8]}, "band_gap_eV": {"HSE06": 2.27, "screened hybrid": 3.18, "r²SCAN+rVV10": 2.07, "rev-vdW-DF2": 1.46, "r²SCAN+rVV10 with spin–orbit coupling": 2.05, "G₀W₀ from r²SCAN, on HSE06's structure": 3.02}, "valence_band_from_the_vacuum_eV": {"HSE06": -6.43, "screened hybrid": -6.95, "r²SCAN+rVV10": -6.27, "rev-vdW-DF2": -6.16, "r²SCAN+rVV10 with spin–orbit coupling": -6.24}, "static_screening_length_in_r²SCAN+rVV10_Å": 40.1, "carriers_trapped_by_the_perfect_sheet": {"about": "In the same cells and methods, the sheet with no defect was searched for a pair of holes or of electrons that traps itself, from joined atoms and broken bonds, and in HSE06 for a single carrier, from a few distortions. A positive depth means that they are lower trapped than in the band, and a negative one that the state is metastable. No barrier to trapping was calculated, and none of this was checked against a measurement.", "states": [{"carriers": "a hole", "structure_in_HSE06": "No bond is made or broken. The largest moment is 0.09 μB, on Se.", "transition": "(+1/0)", "above_the_valence_band_eV": {"HSE06": -0.24, "screened hybrid": 0.2}}, {"carriers": "two holes", "structure_in_HSE06": "One In lies 1.09 Å outwards from a site of In, with 3 Se at 2.52 Å. One In lies 1.09 Å outwards from a site of In, with 3 Se at 2.52 Å. Those two sites are 2.80 Å apart, one above the other.", "transition": "(+2/0)", "above_the_valence_band_eV": {"HSE06": -0.41, "screened hybrid": -0.05, "r²SCAN+rVV10": -0.74}}]}, "formation_energy_eV_per_formula_unit": {"HSE06": -1.29, "r²SCAN+rVV10": -1.2, "rev-vdW-DF2": -0.89}}, "formation_energy_when_neutral_eV": {"from solid As (R-3m), O₂ gas, solid In (I4/mmm) and solid Se (P3_121)": {"HSE06": 1.36, "r²SCAN+rVV10": 1.05, "rev-vdW-DF2": 0.47}, "on the two limits": "They are lower bounds, since a guest's own compounds with the host's elements may form first, which can raise them by several eV.", "In-rich, with As from solid As (R-3m) and O from O₂ gas": {"HSE06": 0.07, "r²SCAN+rVV10": -0.15, "rev-vdW-DF2": -0.42}, "Se-rich, with As from solid As (R-3m) and O from O₂ gas": {"HSE06": 0.07, "r²SCAN+rVV10": -0.15, "rev-vdW-DF2": -0.42}}, "energy_to_part_it_into_its_two_neutral_defects_eV": {"HSE06": 0.23, "r²SCAN+rVV10": 0.23, "rev-vdW-DF2": 0.2}, "charge_with_the_Fermi_level_at_mid_gap": {"HSE06": "0", "screened hybrid": "0", "r²SCAN+rVV10": "0", "rev-vdW-DF2": "0"}, "charges_stable_within_the_gap": {"HSE06": [2, 1, 0, -1], "screened hybrid": [2, 1, 0, -1]}, "charge_transition_levels": [{"transition": "(+2/+1)", "from_the_vacuum_eV": {"HSE06": -6.23, "screened hybrid": -6.38, "r²SCAN+rVV10": -6.36, "rev-vdW-DF2": -6.42, "r²SCAN+rVV10 with spin–orbit coupling": -6.35}, "above_the_valence_band_eV": {"HSE06": 0.21, "screened hybrid": 0.56, "r²SCAN+rVV10": -0.09, "rev-vdW-DF2": -0.26, "r²SCAN+rVV10 with spin–orbit coupling": -0.11}, "below_the_conduction_band_eV": {"HSE06": 2.06, "screened hybrid": 2.61, "r²SCAN+rVV10": 2.16, "rev-vdW-DF2": 1.72, "r²SCAN+rVV10 with spin–orbit coupling": 2.16}}, {"transition": "(+1/0)", "from_the_vacuum_eV": {"HSE06": -5.93, "screened hybrid": -6.01, "r²SCAN+rVV10": -5.97, "rev-vdW-DF2": -6.06, "r²SCAN+rVV10 with spin–orbit coupling": -5.96}, "above_the_valence_band_eV": {"HSE06": 0.5, "screened hybrid": 0.93, "r²SCAN+rVV10": 0.3, "rev-vdW-DF2": 0.1, "r²SCAN+rVV10 with spin–orbit coupling": 0.28}, "below_the_conduction_band_eV": {"HSE06": 1.76, "screened hybrid": 2.25, "r²SCAN+rVV10": 1.77, "rev-vdW-DF2": 1.36, "r²SCAN+rVV10 with spin–orbit coupling": 1.77}}, {"transition": "(0/-1)", "from_the_vacuum_eV": {"HSE06": -4.42, "screened hybrid": -4.56, "r²SCAN+rVV10": -4.42, "rev-vdW-DF2": -4.36, "r²SCAN+rVV10 with spin–orbit coupling": -4.42}, "above_the_valence_band_eV": {"HSE06": 2.02, "screened hybrid": 2.38, "r²SCAN+rVV10": 1.85, "rev-vdW-DF2": 1.8, "r²SCAN+rVV10 with spin–orbit coupling": 1.82}, "below_the_conduction_band_eV": {"HSE06": 0.25, "screened hybrid": 0.8, "r²SCAN+rVV10": 0.22, "rev-vdW-DF2": -0.34, "r²SCAN+rVV10 with spin–orbit coupling": 0.22}}, {"transition": "(-1/-2)", "from_the_vacuum_eV": {"HSE06": -3.7, "screened hybrid": -3.74, "r²SCAN+rVV10": -3.68, "rev-vdW-DF2": -3.8, "r²SCAN+rVV10 with spin–orbit coupling": -3.68}, "above_the_valence_band_eV": {"HSE06": 2.73, "screened hybrid": 3.2, "r²SCAN+rVV10": 2.59, "rev-vdW-DF2": 2.36, "r²SCAN+rVV10 with spin–orbit coupling": 2.56}, "below_the_conduction_band_eV": {"HSE06": -0.46, "screened hybrid": -0.03, "r²SCAN+rVV10": -0.51, "rev-vdW-DF2": -0.89, "r²SCAN+rVV10 with spin–orbit coupling": -0.51}}], "agreement_of_the_methods": "HSE06, r²SCAN+rVV10 and rev-vdW-DF2 agree on the sign of the formation energy from the elements, and span 0.89 eV, or 65% of the largest. HSE06, screened hybrid, r²SCAN+rVV10 and rev-vdW-DF2 agree on its charge at mid-gap. From the vacuum, the 4 functionals' (+2/+1) levels span 0.19 eV, or 8% of HSE06's gap. From the vacuum, the 4 functionals' (+1/0) levels span 0.13 eV, or 6% of HSE06's gap. From the vacuum, the 4 functionals' (0/-1) levels span 0.20 eV, or 9% of HSE06's gap. From the vacuum, the 4 functionals' (-1/-2) levels span 0.12 eV, or 5% of HSE06's gap.", "states": [{"charge": 2, "method": "HSE06", "net_spin_μB": 0, "structure": "One As lies 0.22 Å inwards and 0.25 Å sideways from a site of In, with 1 O at 1.74 Å, 2 Se at 2.43 Å and 1 In at 2.94 Å. One O lies 0.98 Å inwards and 0.41 Å sideways from a site of Se, with 1 As at 1.74 Å and 2 In at 2.48 Å. Around a taken site of In, Se–Se has closed from 4.04 to 3.49 Å. The two sites are 2.65 Å apart. The sheet bends by 0.2 Å across the cell. The As and the O are 1.75 Å apart.", "Bader_charges_e": ["As +0.93", "O -1.24"], "one_electron_levels_in_the_gap_eV": {"HSE06": ["1.61: empty, 50% on Se, 35% on In, 10% on As, 5% on O", "2.11: empty, 43% on In, 41% on Se, 10% on As, 6% on O"], "r²SCAN+rVV10 with spin–orbit coupling": ["1.17 (×2): empty", "1.71 (×2): empty", "2.01 (×2): empty"]}, "charge_correction_eV": 2.7, "nearest_atoms": ["As 0.00 -0.84 0.98", "O 0.00 0.84 1.47", "Se -1.74 -1.96 2.24", "Se 1.74 -1.96 2.24", "In 1.98 2.29 1.16", "In -1.98 2.29 1.16", "In 0.00 -1.08 -1.95", "Se 1.94 4.55 2.54", "Se -1.94 4.55 2.54", "Se 3.93 1.24 2.56", "Se -3.93 1.24 2.56", "In 1.95 -4.60 1.26", "In -1.96 -4.59 1.26", "In 2.05 2.42 -1.63", "In -2.05 2.42 -1.64"], "next_states_found": [{"higher_by_eV": {"HSE06": 0.16}, "net_spin_μB": 0, "structure": "One Se lies 0.41 Å inwards and 1.39 Å sideways from a site of In, with 1 As at 2.46 Å and 2 In at 2.73 and 2.97 Å. From it, that site's other neighbours are 1 Se at 3.69 Å. One As lies 1.30 Å outwards and 0.62 Å sideways from a site of In, with 1 O at 1.76 Å and 2 Se at 2.46 and 2.51 Å. One O lies 0.74 Å inwards and 0.23 Å sideways from a site of Se, with 1 As at 1.76 Å and 2 In at 2.27 and 2.49 Å. A site of Se is empty, and around it In–In is 4.48 Å, against 4.04 Å in the perfect sheet. The sheet bends by 0.3 Å across the cell. The As and the O are 1.76 Å apart."}]}, {"charge": 1, "method": "HSE06", "net_spin_μB": 1, "structure": "One As lies 0.09 Å inwards and 0.43 Å sideways from a site of In, with 1 O at 1.80 Å, 2 Se at 2.45 and 2.81 Å and 1 In at 2.82 Å. One O lies 0.97 Å inwards and 0.20 Å sideways from a site of Se, with 1 As at 1.80 Å and 2 In at 2.27 and 2.40 Å. The two sites are 2.65 Å apart. The sheet bends by 0.2 Å across the cell. The As and the O are 1.81 Å apart.", "largest_moments_μB": ["Se 0.34", "As 0.20", "In 0.11", "O 0.06", "Se 0.06"], "Bader_charges_e": ["As +0.76", "O -1.24"], "one_electron_levels_in_the_gap_eV": {"HSE06": ["0.38: up, filled, 52% on Se, 21% on As, 21% on In, 7% on O", "2.13: up, empty, 48% on Se, 42% on In, 6% on As", "1.33: down, empty, 52% on Se, 26% on In, 16% on As, 6% on O"], "r²SCAN+rVV10 with spin–orbit coupling": ["0.38: filled", "0.94: empty", "1.83: empty", "1.92: empty", "2.01: empty"]}, "charge_correction_eV": 0.68, "nearest_atoms": ["As 0.10 -0.88 1.18", "O -0.10 0.88 1.53", "Se -1.72 -2.12 2.26", "In -1.95 2.12 1.15", "In 1.93 2.11 1.19", "Se 1.99 -2.43 2.56", "In -0.05 -1.24 -1.62", "Se 1.95 4.38 2.55", "Se 3.89 1.02 2.59", "Se -1.94 4.38 2.53", "In -1.88 -4.75 1.28", "Se -3.92 1.05 2.54", "In -2.04 2.21 -1.64", "In 4.08 -1.33 1.39", "In 2.02 2.19 -1.61", "In 2.06 -4.80 1.40", "In -4.04 -1.20 1.20"]}, {"charge": 0, "method": "HSE06", "net_spin_μB": 0, "structure": "One As lies 0.23 Å outwards and 0.62 Å sideways from a site of In, with 1 O at 1.90 Å, 1 Se at 2.57 Å and 1 In at 2.79 Å. From it, that site's other neighbours are 1 Se at 2.88 Å. One O lies 0.98 Å inwards and 0.22 Å sideways from a site of Se, with 1 As at 1.90 Å and 2 In at 2.17 and 2.25 Å. The two sites are 2.64 Å apart. The As and the O are 1.90 Å apart.", "Bader_charges_e": ["As +0.66", "O -1.26"], "one_electron_levels_in_the_gap_eV": {"HSE06": ["0.07: filled, 66% on Se, 33% on In", "0.34: filled, 52% on Se, 23% on In, 17% on As, 8% on O"], "r²SCAN+rVV10 with spin–orbit coupling": ["0.03 (×2): filled", "0.31 (×2): filled", "1.92 (×2): empty"]}, "nearest_atoms": ["As 0.13 -0.94 1.61", "O -0.13 0.94 1.61", "In -1.98 1.98 1.18", "In 1.85 1.93 1.23", "Se -1.80 -2.44 2.41", "In 0.03 -1.48 -1.12", "Se 2.06 -2.84 2.58", "Se 3.82 0.76 2.60", "In -2.04 1.97 -1.60", "Se -1.97 4.23 2.57", "In -1.87 -4.97 1.38", "Se -3.91 0.84 2.59", "Se 1.94 4.20 2.59", "In 2.01 1.95 -1.55", "In 4.04 -1.63 1.43", "In -4.01 -1.46 1.30"]}, {"charge": -1, "method": "HSE06", "net_spin_μB": 1, "structure": "One As lies 0.16 Å outwards and 0.93 Å sideways from a site of In, with 1 O at 1.89 Å and 1 In at 2.73 Å. From it, that site's other neighbours are 2 Se at 3.04 and 3.18 Å. One O lies 1.05 Å inwards and 0.47 Å sideways from a site of Se, with 1 As at 1.89 Å and 2 In at 2.16 Å. The two sites are 2.64 Å apart. The sheet bends by 0.2 Å across the cell. The As and the O are 1.89 Å apart.", "largest_moments_μB": ["As 0.55", "Se 0.13", "Se 0.08", "O 0.06"], "Bader_charges_e": ["As +0.43", "O -1.27"], "one_electron_levels_in_the_gap_eV": {"HSE06": ["0.16 (×2): up, filled, 64% on Se, 32% on In", "0.29: up, filled, 52% on Se, 27% on In, 15% on As, 7% on O", "1.07: up, filled, 45% on Se, 38% on As, 11% on In, 6% on O", "0.20: down, filled, 64% on Se, 35% on In", "0.23: down, filled, 68% on Se, 30% on In", "0.42: down, filled, 50% on Se, 22% on In, 20% on As, 9% on O"], "r²SCAN+rVV10 with spin–orbit coupling": ["0.16 (×2): filled", "0.19: filled", "0.23: filled", "0.37: filled", "0.47: filled", "1.18: filled"]}, "charge_correction_eV": 0.67, "nearest_atoms": ["As 0.07 -0.94 1.58", "O -0.07 0.94 1.55", "In -2.03 1.74 1.18", "In 1.91 1.72 1.17", "In -0.02 -1.68 -1.04", "Se 1.93 -3.09 2.66", "Se -2.02 -3.05 2.71", "Se -2.02 3.98 2.57", "Se 1.92 3.97 2.57", "In -2.08 1.66 -1.60", "In 1.98 1.67 -1.60", "Se 3.81 0.51 2.61", "Se -3.90 0.51 2.61", "In 3.87 -1.91 1.47", "In -3.96 -1.91 1.49", "In -2.05 -5.34 1.55", "In 1.97 -5.38 1.52"]}, {"charge": -2, "method": "HSE06", "net_spin_μB": 0, "structure": "One As lies 0.16 Å outwards and 1.17 Å sideways from a site of In, with 1 O at 1.90 Å and 2 In at 2.67 and 2.69 Å. From it, that site's other neighbours are 2 Se at 3.02 and 3.69 Å. One O lies 1.10 Å inwards and 0.67 Å sideways from a site of Se, with 1 As at 1.90 Å and 2 In at 2.05 and 2.29 Å. The two sites are 2.64 Å apart. The sheet bends by 0.2 Å across the cell. The As and the O are 1.90 Å apart.", "Bader_charges_e": ["As +0.21", "O -1.27"], "one_electron_levels_in_the_gap_eV": {"HSE06": ["0.06 (×3): filled, 67% on Se, 30% on In", "0.30 (×2): filled, 66% on Se, 32% on In", "0.53: filled, 45% on Se, 26% on In, 18% on As, 11% on O", "1.17: filled, 35% on As, 34% on Se, 23% on In, 8% on O"], "r²SCAN+rVV10 with spin–orbit coupling": ["0.04 (×2): filled", "0.09 (×2): filled", "0.14 (×2): filled", "0.30 (×2): filled", "0.35 (×2): filled", "0.58 (×2): filled", "1.25 (×2): filled"]}, "charge_correction_eV": 2.7, "nearest_atoms": ["As 0.29 -1.00 1.63", "O -0.28 0.81 1.54", "In -2.18 1.50 1.19", "In 1.97 1.02 1.19", "In 0.12 -1.84 -0.92", "Se 1.99 -3.28 2.67", "Se -2.18 -3.39 3.00", "Se -2.06 3.74 2.59", "Se 1.96 3.48 2.53", "In -2.10 1.42 -1.58", "In 3.98 -2.14 1.53", "Se -3.99 0.25 2.68", "In 2.05 1.44 -1.55", "In -3.94 -2.20 1.61", "In 0.01 4.74 1.31", "In -2.05 -5.55 1.68", "In 2.02 -5.58 1.56", "Se 4.10 0.23 2.71"]}], "run_times": ["r²SCAN+rVV10 single point in our DFT code (36 atoms): 12 s on 4 vCPUs (AMD EPYC).", "r²SCAN+rVV10 rough relaxations of the search, up to eight in turn, in our DFT code, 16 runs (36 atoms): 109 to 1,238 s each on 4 vCPUs (AMD EPYC 9755).", "relaxations with a learned potential, and not DFT (36 atoms): 8 s on one shared H100.", "r²SCAN+rVV10 single point in our DFT code, 5 runs (144 atoms): 93 to 240 s each on 16 vCPUs (AMD EPYC, AMD EPYC 9755, Intel Xeon Platinum 8488C).", "r²SCAN+rVV10 relaxation in our DFT code, 4 runs (144 atoms): 386 to 665 s each on 16 vCPUs (AMD EPYC 9755, Intel Xeon 6975P-C).", "r²SCAN+rVV10 relaxation in our DFT code, in which at least one calculation stopped for want of memory, 2 runs (144 atoms): 668 to 687 s each on 16 vCPUs (AMD EPYC 9755).", "r²SCAN+rVV10 relaxation in our DFT code, 2 runs (144 atoms): 25 to 30 s each on one H100.", "HSE06 single point in our DFT code (144 atoms): 19 s on one H100.", "HSE06 relaxation in our DFT code, 18 runs (144 atoms): 19 to 68 s each on one H100.", "HSE06 search for a lower electronic state in our DFT code, 5 runs (144 atoms): 68 to 99 s each on one H100.", "r²SCAN+rVV10 search for a lower electronic state in our DFT code, in which at least one calculation stopped for want of memory, 5 runs (144 atoms): 222 to 632 s each on 16 vCPUs (AMD EPYC 9755).", "r²SCAN+rVV10 search for a lower electronic state in our DFT code, 5 runs (144 atoms): 19 to 22 s each on one H100.", "screened hybrid single point in our DFT code (144 atoms): 60 s on one H200.", "screened hybrid single point with a search for a lower electronic state in our DFT code, 5 runs (144 atoms): 104 to 246 s each on one H100.", "rev-vdW-DF2 single point in our DFT code (144 atoms): 96 s on 16 vCPUs (AMD EPYC).", "rev-vdW-DF2 relaxation with a search for a lower electronic state in our DFT code, 5 runs (144 atoms): 367 to 1,518 s each on 16 vCPUs (AMD EPYC 9755, Intel Xeon 6975P-C).", "r²SCAN+rVV10 spin–orbit single point in our DFT code (144 atoms): 19 s on one H200.", "r²SCAN+rVV10 spin–orbit single point with a search for a lower electronic state in our DFT code, 5 runs (144 atoms): 21 to 69 s each on one H100.", "r²SCAN+rVV10 single point in our DFT code, in which at least one calculation stopped for want of memory, 2 runs (144 atoms): 245 to 253 s each on 16 vCPUs (AMD EPYC 9755).", "r²SCAN+rVV10 single point in our DFT code, 2 runs (144 atoms): 13 to 14 s each on one H100."]}